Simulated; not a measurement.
{"formula": "Cs3RbAg2P2", "space_group": "Pm", "property": "orbital make-up of the electronic states", "method": {"name": "r²SCAN+rVV10, with Löwdin's projections of the states", "program": "our DFT code", "known_error": "In our tests on 61 crystals, our DFT code and VASP agreed within 0.05 eV on a centre and 1 point on a share nine times in ten, but another choice of orbitals often changes a share by 10 to 60% of itself, and typically moves a centre by 0.1 eV, or by 0.3 for an early metal's d and 0.7 for a metal's p."}, "notes": ["Our DFT code projects the states on free atoms' orbitals, made orthogonal by Löwdin's method, and our own script averages over energy, so counts and shares are approximate.", "A shell's centre is the mean energy of the middle 80% of its filled states, over all its element's atoms, and its marks are the means around their 10% and 90% points. Its count includes its share of the bonds, so a formally empty shell has one too.", "Energies are from the valence-band top, and states are counted down to −12 eV, or −17 for Cs 5p, Rb 4p and P 3p. A shell may have gaps between its marks, so its centre is a mean and needn't be a level. Weight in a distant band can pull a mark far out, and the centre too.", "The shares of the highest filled and the lowest empty state are means over any states that are degenerate with them. Those within 0.3 eV can differ, since a flatter band nearby can outweigh that state.", "The empty d shell of Cs isn't projected on, so the other atoms' shares take in part of that weight.", "These states are calculated without spin–orbit coupling, which would split Cs 5p and Rb 4p.", "The remaining notes are on the crystal's structure and ground state.", "The gap in r²SCAN+rVV10 is typically 20 to 30% too narrow, by our tests."], "caution": "Some of these results are doubtful; see the notes after them.", "values": {"filled_shells": {"Cs 5p": {"electrons_per_atom": 5.9, "centre_eV": -9.74, "lower_mark_eV": -10.4, "upper_mark_eV": -9.1}, "Rb 4p": {"electrons_per_atom": 6.0, "centre_eV": -12.47, "lower_mark_eV": -12.5, "upper_mark_eV": -12.3}, "Ag 4d": {"electrons_per_atom": 9.8, "centre_eV": -4.19, "lower_mark_eV": -4.8, "upper_mark_eV": -3.5}, "P 3p": {"electrons_per_atom": 4.6, "centre_eV": -1.17, "lower_mark_eV": -3.8, "upper_mark_eV": -0.3}}, "shares_within_0.3_eV_of_the_valence_band_top_percent": {"P 3p": 77, "Ag 4d": 8, "the rest": 15}, "shares_within_0.3_eV_of_the_conduction_band_bottom_percent": {"P 3p": 7, "Ag 4d": 1, "the rest": 92}, "shares_of_the_highest_filled_state_percent": {"P 3p": 78, "Ag 4d": 9, "the rest": 14}, "shares_of_the_lowest_empty_state_percent": {"P 3p": 6, "the rest": 94}}, "structure": {"cell": {"a": 6.559, "b": 6.195, "c": 6.805, "beta": 107.27}, "sites": [["Cs", "1a", 0, 0, 0], ["Cs", "1a", 0.3512, 0, 0.6648], ["Cs", "1b", 0.0769, 0.5, 0.3678], ["Rb", "1b", 0.7322, 0.5, 0.6996], ["Ag", "2c", 0.5405, 0.2493, 0.1881], ["P", "1a", 0.7745, 0, 0.4308], ["P", "1b", 0.316, 0.5, 0.9397]], "relaxed_in": "r²SCAN+rVV10", "starting_structure": "a calculated one from the Open Quantum Materials Database"}, "ground_state": {"method": "r²SCAN+rVV10", "program": "our DFT code", "energy_above_hull_meV_per_atom": 5, "magnetic_order": "none"}, "notes_on_the_results": {"notes": ["The highest energy at which Cs 5p holds most of the states is −8.99 eV, with no empty range between that and the next filled states. The highest energy at which Rb 4p holds most of the states is −12.39 eV, and the next band begins 1.75 eV above that.", "The rest of the states lies in shells that aren't named, such as most elements' outer s, or in no orbital, as between the atoms. At the conduction-band bottom it is so large that the named shells are a poor description. Most metals' empty p shells aren't projected on, so their neighbours' counts and shares take in part of that weight."]}, "run_times": {"this_property": ["Our DFT code, r²SCAN+rVV10 single point with density of states (8 atoms, 4×4×4 k-mesh, 9×9×9 k-mesh for the density of states): 71 s on 16 vCPUs (Intel Xeon)."]}}